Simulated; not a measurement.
{"formula": "Ga2Se3", "space_group": "P6_122", "property": "refractive index and optical absorption", "method": {"name": "r²SCAN+rVV10 by independent particles, moved to HSE06's gap, without excitons, local fields, phonons or spin–orbit coupling", "program": "dft", "known_error": "In our tests on 54 crystals with direct gaps over 1.2 eV, it missed the refractive index measured below the gap by 3% on average, while Abbe numbers were about a quarter too high, and absorption near the edge was often only half the measured."}, "notes": ["The onsets share the error of HSE06's gap. In our tests on 150 semiconductors to which it gave 1 to 4 eV, HSE06 missed the measured gap by 0.3 eV on average, and was up to about 1 eV too narrow in ionic ones.", "The remaining notes are on the crystal's structure and ground state.", "The gap in r²SCAN+rVV10 is typically 20 to 30% too narrow, by our tests."], "caution": "The crystal's structure or ground state is in some doubt; see the notes after the results.", "values": {"refractive_index_at_long_wavelengths": 2.63, "electronic_permittivity": 6.9, "refractive_index_at_589_nm": 2.85, "refractive_index_at_589_nm_by_polarisation": {"across c": 2.91, "along c": 2.72}, "birefringence_at_long_wavelengths": 0.167, "birefringence_at_589_nm": 0.191, "abbe_number": null, "onset_of_direct_absorption_at_1_per_μm_eV": 2.61, "onset_above_band_gap_eV": 0.48, "onset_of_direct_absorption_at_10_per_μm_eV": 3.22, "direct_absorption_at_589_nm_per_μm": 0, "efficiency_of_an_ideal_solar_cell_0.5_μm_thick_by_direct_absorption_percent": 11.1}, "measured": ["Measured on Ga2Se3 (phase not stated): electronic permittivity 8.9.", "Measured on Ga2Se3 (F-43m): refractive index 2.7 (Wemple-DiDomenico fit to the index from reflectance below the gap)."], "structure": {"cell": {"a": 6.699, "c": 19.153}, "sites": [["Ga", "12c", 0.0078, 0.3139, 0.0279], ["Se", "6a", 0.6453, 0, 0], ["Se", "12c", 0.0449, 0.3512, 0.1572]], "relaxed_in": "r²SCAN+rVV10", "starting_structure": "a guess, made by putting other elements into another crystal's structure, and relaxing or resizing it with learned potentials"}, "ground_state": {"method": "r²SCAN+rVV10", "program": "dft", "energy_above_hull_meV_per_atom": 34, "magnetic_order": "none"}, "notes_on_the_results": {"notes": ["Every transition is moved up by 0.52 eV, which makes the least direct gap 2.13 eV, as in HSE06. That is also its band gap.", "The transition across r²SCAN+rVV10's least direct gap, at Γ, is weak: its Kane energy 2|p|²/m is 0.87 eV, as a mean over polarisations (0.00 across c and 2.6 along c). The first transition at that point whose mean Kane energy is 1 eV or more lies 0.51 eV higher.", "Direct absorption that is under 1 per μm, but can still matter in a thick piece, begins at the least direct gap of 2.13 eV.", "Some polarisation reaches 1 per μm at 2.32 eV, and at 2.64 eV all of them do, a spread of 0.32 eV. By axis, it is first reached at 2.64 eV across c and 2.32 eV along c.", "Up to 9 eV, the mean ε₂, smoothed by 0.1 eV, has peaks of 8.8 at 4.6 eV and 12 at 5.9 eV.", "The mean index rises by 0.2269 from 656 to 486 nm, for an Abbe number of 8.2, which doesn't count, since the crystal absorbs at or near those wavelengths.", "Sunlight (AM1.5G) offers 11.8 mA/cm² above the band gap of 2.13 eV, of which a film 500 nm thick on a mirror, with no reflection at its front, absorbs 6.6. With only the radiative loss of a perfect absorber with that gap, a film's efficiency would be 11.1%.", "The remaining notes are on the crystal's structure and ground state.", "The crystal lies 34 meV per atom above another structure of this formula, a measured one (COD 2020137) in space group Cc."]}, "run_times": {"this_property": ["HSE06 single point with band energies (30 atoms, 18 k-points, bands at 2 k-points): 66 s on 32 vCPUs (AMD EPYC).", "r²SCAN+rVV10 single point with independent-particle optics (30 atoms, 50 k-points, 357 bands, k·p interpolation between the k-points): 65 s on 16 vCPUs (AMD EPYC).", "r²SCAN+rVV10 single point with independent-particle optics (30 atoms, 50 k-points, 1 k-point for the optics, 52 empty bands): 41 s on 16 vCPUs (AMD EPYC).", "Together these used 63 vCPU-minutes."]}}